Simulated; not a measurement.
{"formula": "Ag6InGa", "space_group": "R-3", "property": "Bader charges", "method": {"name": "r²SCAN, with Bader's analysis of the density", "program": "our DFT code", "known_error": "In our tests on over 100 crystals, our DFT code's and VASP's mean charges of an element differed by 0.01 e in the median, and by about 0.3 e at most, in perchlorates, where our DFT code's match a calculation with all the electrons."}, "notes": ["A Bader charge is not an oxidation state: in a salt it's usually smaller, and in an alloy it also counts how the atoms share the space.", "Our own script averages the atoms' charges, and gives any maximum of the density on a bond between two like atoms of a non-metal or metalloid to those atoms.", "Electrons between the atoms, as in an electride, count as an atom's unless the density has a maximum there."], "structure": {"cell": {"a": 7.71, "c": 8.567}, "sites": [["Ag", "18f", 0.0075, 0.3057, 0.243], ["In", "3a", 0, 0, 0], ["Ga", "3b", 0, 0, 0.5]], "relaxed_in": "r²SCAN", "starting_structure": "a calculated one from the Alexandria database"}, "values": {"mean_charges_e": {"Ag": -0.12, "In": 0.44, "Ga": 0.28}, "mean_basin_volumes_Å3": {"Ag": 18.5, "In": 19.2, "Ga": 16.9}}, "ground_state": {"method": "r²SCAN", "program": "our DFT code", "energy_above_hull_meV_per_atom": 55, "magnetic_order": "none"}, "notes_on_the_results": {"notes": ["The remaining notes are on the crystal's structure and ground state.", "The crystal's relaxation began in space group P-1 with 8 atoms in the primitive cell, and ended within 0.03 Å of the higher symmetry of space group R-3."]}, "run_times": {"this_property": ["Our DFT code, r²SCAN single point with Bader charges (8 atoms, 640 k-points): 26 s on 16 vCPUs (AMD EPYC)."]}}